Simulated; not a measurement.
{"material": "A free film of monoclinic (P2₁/c) ZrO2 with (-101) faces, 8 layers of cations thick, at its crystal's own lattice, with 1 × (O replaced by 2 F) on each face of the cell", "series": ["A free film of monoclinic (P2₁/c) ZrO2 with (-101) faces, 8 layers of cations thick, at its crystal's own lattice, with both faces ended alike. What changes is the ending.", "A free film of a compound in the phase monoclinic (P2₁/c) with (-101) faces, 8 layers of cations thick, at its crystal's own lattice, with 1 × (O replaced by 2 F) on each face of the cell. What changes is the compound.", "A free film of ZrO2 with faces that come from the fluorite cube's {110}, 8 layers of cations thick, at its crystal's own lattice, with 1 × (O replaced by 2 F) on each face of the cell. What changes is the phase and its face.", "A free film of monoclinic (P2₁/c) ZrO2 with (-101) faces, 8 layers of cations thick, at its crystal's own lattice, with n × (O replaced by 2 F) on each face of the cell. What changes is the number n."], "method": "Plane-wave PAW DFT in VASP 6.6.1, with static nuclei and a 600 eV cutoff, on a neutral periodic film of Zr16O30F4 with 14 Å of vacuum and a dipole correction. It was cut from the crystal's r²SCAN+rVV10 structure (indexed on a cell of 5.130, 5.234 and 5.291 Å at 90.0°, 99.1° and 90.0°), with a face of 5.234 × 6.760 Å at 90.0°. Energies are on a 2×1 k-mesh that is shifted off Γ. Levels are on a 2×2 one with Γ, which can miss a band's edge, and so are HSE06's energies, as differences from r²SCAN+rVV10's. One-shot HSE06 is HSE06's energy and levels on r²SCAN+rVV10's orbitals, without self-consistency. There is no vibrational energy, substrate or electrode. The learned potential PET-MAD, with an electrostatic term of ours, relaxed 429 arrangements of a face on 1 cut of the crystal, with the inside held, and then 12 whole films. With its steps, r²SCAN+rVV10 relaxed 1 structure. No larger cell was searched, and no other phase unless the film fell into it. Every atom was free, with no symmetry. The other functionals' values are single points on that structure and on its crystal's. By our own marks, a film keeps its phase if at most a twentieth of its middle layers' bonds break, as few are new, and as vectors they lie within 0.42 Å of the crystal's on average. A bond that moves by over 1.2 Å counts as broken.", "known_errors": ["We have no measured energy for this sort of ending.", "The crystals' ionisation energies in HSE06, one-shot or self-consistent, against 9 from photoemission on oxides and GaN: 7% off on average (our mark is 10%), and 3 are too large in size; the changes between them are 71% off (mark 50%), and 24 of 27 go the right way. This missed our marks.", "A search with twice the effort, from another seed, found a lower form, by over 0.02 J/m², in 3 of 34 films with an ending or moved ions that keep their phase. The largest gain was 0.09 J/m², or 8% of their mean surface energy.", "The records give the forms so found, but a film with no such start may have missed as much.", "In PBEsol, Quantum ESPRESSO's energies for each area differ from VASP's by 1.1% on average, in 82 of our bare films.", "On average over the 319 of our bare ZrO2 films that had both, one-shot HSE06 differs from self-consistent HSE06 by 0.2% in the energy for each area, +0.05 eV (+0.6%) in the ionisation energy and +0.12 eV (+2.4%) in the gap."], "thickness_at_the_crystal's_density_nm": 1.59, "r²SCAN+rVV10_phase": "Of the 78 bonds that its middle has as cut, it has broken 0, and it has made 0 new. As vectors they lie 0.09 Å from the crystal's. The coordination there is 6.7. So it keeps its phase.", "energies": {"about": "The film's energy over that of its crystal and the gases, for the area of its two faces, so it's their mean. The cell takes up 4 HF and gives off 2 H2O, as free molecules at 0 K.", "surface_energy_J_per_m2": {"r²SCAN+rVV10": 0.425, "r²SCAN": 0.205, "PBEsol": 0.22, "LDA": 0.368, "one-shot HSE06": 0.136, "spread_as_percent_of_the_main_value": 68}, "the_compound's_usual_phase": "monoclinic (P2₁/c)", "the_film's_energy_over_that_phase's_crystal_and_the_gases_meV_per_cation": {"r²SCAN+rVV10": 117.4, "r²SCAN": 56.7, "PBEsol": 60.7, "LDA": 101.5, "one-shot HSE06": 37.5}, "coverage": "2.83 × (O replaced by 2 F) per nm²", "energy_of_the_change_from_the_bare_film_eV": {"for": "each (O replaced by 2 F)", "r²SCAN+rVV10": -2.714, "r²SCAN": -2.783, "PBEsol": -2.476, "LDA": -2.538, "one-shot HSE06": -2.719, "methods_agree_on_the_sign": "yes"}}, "r²SCAN+rVV10_stress": {"about": "The film's stress beyond its crystal's, as the mean of its two faces. It's positive where a face would shrink, and x is along the cell's first axis.", "surface_stress_N_per_m": {"xx": 1.07, "yy": 2.04, "xy": 0.01}}, "levels_eV": {"the_top's_vacuum_over_the_bottom's": {"r²SCAN+rVV10": 0.0, "r²SCAN": 0.0, "PBEsol": 0.0, "LDA": 0.0}, "about_the_edges": "Against the vacuum beside each face. The film's own edges are its last filled and first empty levels, wherever in the film they lie. The crystal's edges are those of the bulk, placed by the mean potential at the middle layers' cations, so they leave out surface states and confinement.", "the_film's_own_edges": {"r²SCAN+rVV10": {"top": {"ionisation_energy": 8.62, "electron_affinity": 4.31}, "bottom": {"ionisation_energy": 8.62, "electron_affinity": 4.31}, "gap": 4.31}, "one-shot HSE06": {"top": {"ionisation_energy": 9.36, "electron_affinity": 3.86}, "bottom": {"ionisation_energy": 9.36, "electron_affinity": 3.86}, "gap": 5.49}}, "the_crystal's_edges": {"r²SCAN+rVV10": {"top": {"ionisation_energy": 8.61, "electron_affinity": 4.47}, "bottom": {"ionisation_energy": 8.61, "electron_affinity": 4.47}, "gap": 4.14}, "one-shot HSE06": {"top": {"ionisation_energy": 9.34, "electron_affinity": 4.03}, "bottom": {"ionisation_energy": 9.34, "electron_affinity": 4.03}, "gap": 5.31}}, "change_in_the_crystal's_ionisation_energy_from_the_bare_film_as_the_faces'_mean": {"r²SCAN+rVV10": 1.94, "one-shot HSE06": 1.93, "methods_agree_on_the_sign": "yes"}}, "r²SCAN+rVV10_structure": {"about": "Coordinations are Hoppe's effective ones, with their weighted bond lengths. An anion's charge is Bader's, with its hydrogens'. A face's anions are those down to 1.2 Å under its outer layer of cations.", "space_group_within_0.05_A": "P2_1", "its_cut_leaves_two_like_faces": true, "the_crystal": {"coordination": 6.7, "bond_A": 2.143, "bader_charge_e": 2.67, "anions": ["4 O on 3 cations at 2.10 Å, -1.31 e", "4 O on 4 cations at 2.21 Å, -1.36 e"]}, "layers_of_cations_from_the_top": {"coordination": [5.6, 6.7, 6.7, 6.7, 6.7, 6.7, 6.7, 5.6], "bond_A": [2.081, 2.144, 2.144, 2.143, 2.144, 2.144, 2.144, 2.08], "bader_charge_e": [2.69, 2.68, 2.67, 2.68, 2.68, 2.67, 2.68, 2.69]}, "spacings_between_them_A": [1.857, 2.064, 1.996, 1.988, 1.996, 2.064, 1.857], "their_changes_from_the_crystal's_percent": [-6.3, 4.1, 0.7, 0.3, 0.7, 4.1, -6.3], "each_face's_anions_and_any_foreign_ones_inside": {"top": ["1 F on 1 cation at 1.90 Å, -0.68 e", "1 F on 2 cations at 2.19 Å, -0.76 e", "4 O on 3 cations at 2.11 Å, -1.31 e"], "bottom": ["1 F on 1 cation at 1.90 Å, -0.68 e", "1 F on 2 cations at 2.19 Å, -0.76 e", "4 O on 3 cations at 2.11 Å, -1.31 e"]}, "cell_A": [[5.234, 0.0, 0.0], [0.0, 6.76, 0.0], [0.0, 0.0, 32.2]], "fractional_positions": {"F": "0.9703 0.1303 0.7832; 0.8570 0.7929 0.7446; 0.3569 0.7276 0.2554; 0.4699 0.3905 0.2168", "Zr": "0.9781 0.1099 0.7244; 0.0329 0.5975 0.7049; 0.5419 0.3487 0.6661; 0.4597 0.8710 0.6478; 0.9579 0.6109 0.6002; 0.0397 0.1291 0.5855; 0.5395 0.8723 0.5393; 0.4576 0.3881 0.5224; 0.9576 0.1321 0.4776; 0.0395 0.6480 0.4606; 0.5397 0.3912 0.4144; 0.4578 0.9094 0.3998; 0.9596 0.6493 0.3522; 0.0416 0.1716 0.3339; 0.5327 0.9228 0.2951; 0.4778 0.4103 0.2756", "O": "0.7704 0.3836 0.7177; 0.2447 0.3355 0.7124; 0.2115 0.8871 0.6976; 0.6910 0.0577 0.6816; 0.7541 0.6478 0.6592; 0.2629 0.5807 0.6503; 0.3155 0.1520 0.6314; 0.8237 0.3257 0.6197; 0.7551 0.9050 0.5965; 0.2426 0.8371 0.5896; 0.1743 0.4159 0.5663; 0.6720 0.5833 0.5574; 0.7421 0.1658 0.5346; 0.2552 0.0955 0.5277; 0.3253 0.6770 0.5041; 0.8255 0.8433 0.4959; 0.7551 0.4249 0.4723; 0.2421 0.3545 0.4653; 0.1719 0.9370 0.4425; 0.6743 0.1044 0.4337; 0.7424 0.6832 0.4104; 0.2551 0.6153 0.4035; 0.3237 0.1947 0.3803; 0.8156 0.3683 0.3687; 0.7627 0.9397 0.3497; 0.2539 0.8725 0.3408; 0.1903 0.4626 0.3183; 0.7109 0.6332 0.3024; 0.7445 0.1847 0.2875; 0.2704 0.1367 0.2823"}}, "run_times": ["a crystal's r²SCAN+rVV10 relaxation in VASP, with steps from PET-MAD (12 atoms): 274 s on 16 vCPUs (AMD EPYC).", "a search of the faces with the learned potential PET-MAD, 5 runs (48 to 50 atoms): 134 to 309 s each on 16 vCPUs (AMD EPYC, Intel Xeon).", "a film's r²SCAN+rVV10 relaxation in VASP, with steps from PET-MAD, 2 runs (48 to 50 atoms): 540 to 1,374 s each on 16 vCPUs (AMD EPYC, Intel Xeon).", "relaxations with the learned potential PET-MAD, 2 runs (48 to 50 atoms): 42 to 45 s each on 8 vCPUs (AMD EPYC).", "a film's single points in VASP, in r²SCAN+rVV10, r²SCAN, PBEsol and the LDA, with Bader's charges by critic2, 2 runs (48 to 50 atoms): 662 to 1,074 s each on 16 vCPUs (AMD EPYC, Intel Xeon).", "a film's one-shot HSE06 single point in VASP, after one in r²SCAN+rVV10, 2 runs (48 to 50 atoms): 820 to 841 s each on 16 vCPUs (AMD EPYC, Intel Xeon).", "a crystal's single points in VASP, in r²SCAN+rVV10, r²SCAN, PBEsol and the LDA, with Bader's charges by critic2 (12 atoms): 153 s on 8 vCPUs (AMD EPYC).", "a crystal's one-shot HSE06 single point in VASP, after one in r²SCAN+rVV10, 2 runs (12 atoms): 177 to 197 s each on 8 vCPUs (AMD EPYC).", "a crystal's single points in VASP, in r²SCAN+rVV10, r²SCAN, PBEsol and the LDA, with Bader's charges by critic2 (12 atoms): 179 s on 16 vCPUs (AMD EPYC).", "a film's HSE06 single point in VASP, after one in r²SCAN+rVV10 (48 atoms): 4,230 s on 32 vCPUs (Intel Xeon).", "a crystal's HSE06 single point in VASP, after one in r²SCAN+rVV10 (12 atoms): 1,122 s on 16 vCPUs (AMD EPYC).", "a molecule's r²SCAN+rVV10 relaxation in VASP, and its single points in the other functionals, 2 runs (2 to 3 atoms): 457 to 496 s each on 16 vCPUs (AMD EPYC)."]}